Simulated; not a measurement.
{"material": "amorphous La₅₂Nb₄₈ oxide", "nominal_atomic_percent": {"La": 17.45, "Nb": 16.11, "O": 66.44}, "how_its_cells_were_made": "The learned potential PET-MAD-S 1.6 cooled 6 melts of about 101 atoms (starting temperature 3600 to 4400 K) at 80 to 96 K/ps, with its pressure corrected to DFT's, to 45% of their starting temperature, and then to 300 K in a few ps. VASP, in r²SCAN+rVV10 without spin, then relaxed each glass's atoms and volume at 0 K. Springs kept the hot anions from pairing. So fast a quench leaves more disorder than a real glass has, and the composition may really crystallise or unmix.", "cell": "Number 2 of 6. One cell's values scatter about the glass's.", "atoms_in_the_cell": {"La": 17, "Nb": 17, "O": 68}, "structure": {"method": "A learned potential's quench, last relaxed in r²SCAN+rVV10 by our DFT code.", "cubic_cell_side_angstrom": 11.735, "positions_angstrom": {"La": [[6.54, 2.76, 0.17], [3.66, 3.21, 2.4], [11.06, 8.74, 0.47], [9.64, 2.47, 6.03], [0.89, 0.78, 4.2], [0.19, 11.67, 8.08], [7.45, 5.92, 9.14], [9.42, 1.8, 2.34], [3.43, 1.58, 10.26], [9.88, 10.4, 4.81], [6.2, 9.24, 5.7], [4.04, 11.2, 1.61], [4.89, 4.65, 6.31], [9.92, 5.44, 3.8], [5.92, 7.05, 0.92], [0.4, 4.31, 11.72], [4.09, 0.19, 7.19]], "Nb": [[1.04, 3.58, 8.02], [7.57, 10.38, 1.82], [9.97, 2.73, 9.56], [6.97, 2.26, 8.32], [3.87, 5.29, 9.88], [6.02, 1.47, 4.68], [5.28, 9.22, 9.59], [8.97, 5.42, 0.52], [2.33, 6.96, 0.86], [2.65, 9.8, 5.04], [2.36, 9.9, 10.36], [6.76, 4.71, 3.13], [1.59, 4.58, 5.08], [0.8, 0.89, 0.63], [9.99, 7.98, 7.01], [0.38, 7.85, 3.95], [4.16, 7.16, 4.09]], "O": [[11.42, 2.28, 1.25], [0.6, 9.59, 10.09], [9.36, 6.86, 8.32], [11.58, 11.06, 0.68], [2.72, 8.86, 0.24], [0.82, 6.78, 11.52], [7.88, 2.16, 9.99], [7.77, 10.19, 3.67], [11.02, 7.16, 5.65], [2.04, 1.19, 2.03], [6.36, 7.85, 10.3], [11.28, 2.26, 7.91], [3.33, 5.33, 4.42], [4.86, 5.96, 8.51], [1.3, 2.13, 10.96], [0.13, 4.17, 6.32], [7.75, 1.25, 7.03], [7.5, 0.46, 1.35], [2.43, 11.49, 11.59], [10.75, 9.6, 7.4], [2.3, 5.05, 1.24], [8.01, 6.19, 2.03], [2.51, 4.55, 6.81], [2.19, 4.57, 9.47], [1.15, 7.9, 2.2], [1.92, 2.99, 4.26], [4.93, 1.16, 3.21], [10.63, 0.08, 3.28], [8.51, 8.54, 6.05], [5.96, 9.53, 1.44], [7.88, 4.78, 4.67], [5.47, 4.47, 1.57], [10.47, 8.16, 3.21], [0.55, 9.6, 4.72], [6.5, 4.04, 7.88], [0.64, 5.82, 3.98], [2.52, 11.3, 8.98], [1.98, 11.42, 6.04], [2.15, 2.11, 8.03], [5.15, 7.01, 5.71], [5.11, 2.21, 6.23], [4.8, 10.58, 10.71], [10.41, 3.2, 3.99], [7.97, 3.68, 1.95], [3.49, 8.67, 9.3], [2.68, 10.88, 3.54], [3.87, 9.71, 6.43], [4.76, 3.78, 10.39], [3.84, 7.18, 2.17], [9.46, 6.86, 11.3], [4.44, 9.05, 4.04], [3.89, 6.52, 11.3], [8.94, 3.45, 8.13], [5.54, 3.56, 4.07], [2.34, 7.82, 4.8], [7.84, 1.65, 4.3], [5.41, 1.35, 8.9], [7.23, 5.17, 11.26], [9.65, 3.79, 11.22], [11.48, 4.09, 9.44], [10.89, 0.44, 5.98], [5.9, 6.43, 3.36], [4.49, 1.73, 0.6], [5.99, 9.9, 8.04], [8.89, 9.5, 0.94], [10.56, 5.22, 1.58], [10.44, 1.01, 9.91], [5.73, 11.51, 5.43]]}}, "density": {"method": "The volume that VASP's r²SCAN+rVV10 gave after the learned potential's quench.", "known_error": "It was 4% from the measured density (root mean square) in 45 oxide glasses and dense films.", "g_per_cm3": 5.17}, "thermal_conductivity": {"method": "Calculated by the harmonic theory of Allen and Feldman, in r²SCAN+rVV10 without spin, by our plane-wave PAW DFT code. That relaxed the cell's atoms again at its volume, to 0.003 eV/Å, and found its force constants by perturbation theory, at 500 eV and Γ. They were interpolated to 4×4×4 wavevectors, with the long-ranged forces of the Born charges. A mode's diffusivity sums its couplings to the others by the heat flux, and we gave that sum's delta function a Gaussian's standard deviation of 0.95 meV, which is four spacings of the lower half of the modes. The modes have Bose–Einstein statistics, and the structure is frozen at every temperature. Anharmonicity, the long free paths of sound waves, any electrons' heat and a film's interfaces are left out.", "known_error": "It usually reads low, and it failed its check on films. For about 55 bulk oxide glasses at room temperature, it gave a median 0.8 of the measured value, and 0.65 to 1.1 for eight in ten. About a quarter of those were measured as diffusivities, which we multiplied by our own heat capacities. For 19 oxide and nitride films the median was 0.8 too, but that range was 0.5 to 1.6, and it predicted the changes between one laboratory's films no better than assuming none. In–Zn and In–Ga–Zn oxides read 0.45 to 0.75, and no oxide of Hf or Zr could be checked. Other temperatures are nearly unchecked, and the cold values can be much lower still, as Si₃N₄'s was at 100 K.", "at_300_k_w_per_m_k": 0.636, "along_x_y_and_z_at_300_k_w_per_m_k": [0.671, 0.6, 0.637], "by_temperature_w_per_m_k": {"100 K": 0.357, "150 K": 0.468, "200 K": 0.544, "250 K": 0.598, "300 K": 0.636, "400 K": 0.684, "500 K": 0.711, "600 K": 0.727}}, "dielectric_response": {"method": "Perturbation theory in r²SCAN+rVV10 by our DFT code, on a shifted 2×2×2 mesh, with the ions' part from the harmonic modes at Γ. One soft mode can dominate that part in a cell.", "known_error": "These weren't themselves checked against measurements. In 356 oxide cells both constants were a median 2% above those of a method in VASP, whose static constant erred by about 25% against measured oxides. That one was 1.6 to 1.8 times too high for five of nine films with much La or Zr, and only 0.4 to 0.6 of the four highest measured constants, those of Nb₂O₅, SrTa₂O₆, LaLuO₃ and a bismuth borate.", "electronic_dielectric_constant": 4.06, "static_dielectric_constant": 20.1, "mean_born_charges_e": {"La": 4.3, "Nb": 5.24, "O": -2.39}}, "run_times": ["r²SCAN+rVV10 relaxation, perturbation theory with a field and Allen–Feldman sums in our DFT code (102 atoms): 649 s on 16 vCPUs (AMD EPYC)."]}